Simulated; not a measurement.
{"formula": "GaNpO", "space_group": "Pmmn", "property": "band gap", "method": {"name": "HSE06, without phonons or spin–orbit coupling", "program": "dft", "known_error": "In our tests HSE06 left no gap in two magnets that are measured to have one of about 1 eV or more."}, "notes": ["The calculation keeps the crystal's symmetry, so it could miss a gap that needs orbitals or charges to order, or atoms to pair.", "The remaining notes are on the crystal's structure and ground state.", "A partly filled 5f shell has several states in r²SCAN, and a calculation can end in one that is up to 0.1 eV per atom above the lowest, with another gap and another ranking of the magnetic orders. In our tests, r²SCAN's volumes for metals with moments on uranium, plutonium or americium ran from 6% too small to 15% too large. An order of the 5f electrons can distort a crystal far more here than it really does: in our tests it strained a cubic one by 3.5%.", "The ground state's moments on neptunium are the spins alone, without the orbital moments that spin–orbit coupling brings. The real moments on neptunium, and their order, may be quite different, and in many such metals they vanish.", "DFT can miss strong correlation in the 5f bands of neptunium, so the real states at the Fermi level may be quite different.", "Without a U, r²SCAN can turn an insulating oxide or halide with moments into a metal.", "r²SCAN can give a metal moments that are too large, or that the real one lacks, and can choose the wrong order."], "values": {"band_gap_eV": 0.0}, "structure": {"origin_choice": 2, "cell": {"a": 3.446, "b": 3.492, "c": 8.821}, "sites": [["Ga", "2a", 0.25, 0.25, 0.0449], ["Np", "2b", 0.25, 0.75, 0.3347], ["O", "2b", 0.25, 0.75, 0.6015]], "relaxed_in": "r²SCAN", "starting_structure": "a calculated one from the Alexandria database"}, "ground_state": {"method": "r²SCAN", "program": "dft", "energy_above_hull_meV_per_atom": 255, "band_gap_eV": 0.0, "band_gap_with_spin_orbit_eV": 0.0, "magnetic_order": "ferromagnetic", "kind_of_order_is_decided_in_this_method": false}, "notes_on_the_results": {"notes": ["Neither spin has a gap at the Fermi level in HSE06.", "The remaining notes are on the crystal's structure and ground state.", "The crystal's relaxation began in space group P4/nmm with 6 atoms in the primitive cell, and didn't keep that symmetry.", "Spin–orbit coupling takes the ground state's density of states at the Fermi level from 0.39 to 0.54 per eV per atom."]}, "run_times": {"this_property": ["HSE06 single point with band energies, 3 runs (6 atoms, 128 k-points, bands at 9 k-points, spin-polarised): 4.7 to 13 min each on 16 vCPUs (Intel Xeon), summing to 23 min.", "PBEsol+U single point, 3 runs (6 atoms, 30 k-points, spin-polarised): 9 to 28 s each on 4 vCPUs (Intel Xeon), summing to 55 s.", "PBEsol+U search for the lowest filling of the orbitals (6 atoms, 30 k-points, spin-polarised, light settings): 37 s on 4 vCPUs (Intel Xeon).", "HSE06 single point with band energies, with its SCF unconverged, 2 runs (6 atoms, 128 k-points, bands at 9 k-points, spin-polarised): 2.6 to 4.8 min each on 16 vCPUs (Intel Xeon).", "Together these used 8.3 vCPU-hours."]}}